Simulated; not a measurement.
{"formula": "NaSb", "space_group": "P2_1/c", "property": "the gap and the moments in HISS, a hybrid with two range separations", "method": {"name": "a middle-range hybrid, starting from the crystal as relaxed in r²SCAN+rVV10", "program": "dft", "run_in": "HISS", "in_general": "HISS has exact exchange only at middle range (Lucero et al., 2012). Spin–orbit coupling and zero-point motion are left out. Allowing for those, in our tests it usually beat HSE06 in main-group semiconductors above 1.5 eV (tetrahedral ones mostly within 0.3), copper and silver halides, and wide-gap ionic crystals, though there it stays too narrow. Narrower gaps were too wide, and transition-metal oxides' by up to 3 eV. The DFT code gives the levels and the moments, and our own scripts find the band edges among them.", "caveats": ["The authors of HISS fitted its three parameters partly to the band gaps of a small set of solids, and this crystal may have been among them."]}, "notes": ["The DFT code calculated the crystal as relaxed in r²SCAN+rVV10, with no atom moved, in HISS, which has exact exchange only at middle range, on PBE: at most 36%, where two electrons are 0.8 Å apart, and none where they meet or are far apart."], "values": {"band_gap_by_HISS_in_eV": 1.11, "excess_of_the_least_direct_gap_over_the_band_gap_by_HISS_in_eV": 0.18}, "structure": {"cell": {"a": 6.731, "b": 6.299, "c": 12.37, "beta": 117.12}, "sites": [["Na", "4e", 0.23, 0.0999, 0.3263], ["Na", "4e", 0.233, 0.6625, 0.5404], ["Sb", "4e", 0.2911, 0.1617, 0.6036], ["Sb", "4e", 0.3049, 0.598, 0.2966]], "relaxed_in": "r²SCAN+rVV10", "starting_structure": "a measured one from the Crystallography Open Database"}, "notes_on_the_results": {"notes": ["Band gap (HISS): 1.11 eV, indirect, from a point near k = (0.45, 0.39, 0.03) to a point near k = (0.26, 0, −0.06). The least direct gap is 1.29 eV, at a point near k = (0.25, 0, 0.04). r²SCAN+rVV10's own gap is 0.69 eV, and its least direct gap is 0.88 eV. Here k is in the reciprocal axes of the conventional cell."]}, "run_times": {"this_calculation": ["HISS single point with band energies (16 atoms, 36 k-points, bands at 8 k-points): 2.0 min on 32 vCPUs (AMD EPYC)."]}}